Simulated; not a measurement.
{"material": "amorphous SiO₂/largely crystalline HfO₂ with an oxide layer of 50% Lu and 50% Nb", "family": "dipole layers between amorphous silica and largely crystalline hafnia", "design": {"dopant": "Nb", "codopant": "Lu", "share": 50}, "added_cations_1e14_per_cm2": {"Lu": 3.63, "Nb": 3.63}, "method": "Learned potentials made this structure. NEP89 quenched the two films, and PET-MAD relaxed them, and then, with every mass set to 25 u, melted the middle of the stack at 5000 K, held it at 3200 K for 4.5 ps, cooled it to 1400 K in 9 ps and then to 100 K, and relaxed it. r²SCAN at 500 eV (PAW, Γ point, dipole correction) then relaxed it for up to 12 steps, towards 0.12 eV/Å. Atoms tagged 0 stayed where the potentials put them, and those tagged 2 moved as one body. The undoped stacks' and crystalline oxides' values were calculated beforehand in the DFT code, with the same PAW files. A threshold shift is the vacuum step of a blank, which is the same stack with a layer of HfO₂, less this stack's.", "check_against_measurements": "This method missed its check: for six elements, differences between mean shifts were 0.32 V off, where 0.25 was allowed and predicting no change gives 0.44. That supports a large change's direction, and not its size. The other quantities are unchecked. No measured shift was compared for Lu. No measured shift was compared for Nb.", "limits": "There is no silicon channel, gate metal or fixed charge, and the layer was put at the interface by hand. The potentials have no explicit long-range electrostatics. PET-MAD's energies favour large dipoles more than r²SCAN's do, so it probably exaggerates differences between layers. The slab's free faces can set its gap. The melt's height is fixed by an assumed volume for each oxide, which the added thickness mostly repeats.", "note": "This is one small glass. Its step scatters from glass to glass by 0.6 to 1.2 V, depending on the layer, so only the mean of many is a prediction. A state's shares are as the DFT code divides it among the atoms, and another division would give other shares.", "zero_of_the_shifts": "The blank only adds HfO₂ to HfO₂, which should shift nothing, yet its vacuum step lies 0.26 ± 0.05 V from that of the stack with no layer, for an unknown cause. So the zero of these shifts is unsure by about that much, and those from the blank were mostly more negative than the measured ones.", "threshold_shift_of_all_cells_V": {"mean": 0.104, "standard_error": 0.074, "cells": 128, "mean_from_the_stack_with_no_layer": 0.369}, "r2SCAN": {"vacuum_step_hafnia_less_silica_eV": -1.96, "slab_gap_eV": 3.662, "highest_filled_state_shares": {"O": 0.9, "Si": 0.03, "Hf": 0.0, "Lu": 0.07, "Nb": 0.0}, "lowest_empty_state_shares": {"O": 0.3, "Si": 0.01, "Hf": 0.08, "Lu": 0.01, "Nb": 0.61}, "threshold_shift_V": 0.285, "largest_force_left_eV_per_angstrom": 0.111, "dopants": {"Lu": {"effective_coordination_number": 5.18, "oxygen_bond_angstrom": 2.198, "share_of_its_oxygens_on_Si": 0.47, "share_of_its_oxygens_on_Hf": 0.53}, "Nb": {"effective_coordination_number": 4.39, "oxygen_bond_angstrom": 1.898, "share_of_its_oxygens_on_Si": 0.26, "share_of_its_oxygens_on_Hf": 0.68}}, "Si_O_Si_bridges": 42, "oxygens_on_one_Si": 12, "O_O_bonds": 0}, "structure_from_the_learned_potentials": {"cell_angstrom": [10.5, 10.5, 29.0], "elements": "O O O Si O O O Si Si Si O O O O Si O O O O O O O O O O Si Si O O O Si Si O Si O O Si O O O Si Si Si O Si O O Si O O O O O O O O Si O Si O O Si Si O Si O Si Si O Si O O O Hf O O Hf O O Hf O O O Hf O O Hf Hf Hf O O Hf Hf O O O Hf Hf O O O O O O O Hf O Hf Hf Hf O O O O O O O Hf O O Hf O O Hf O Hf O O O Hf Hf O Hf O O O O O O O O Hf Hf O O Lu O O O Nb Nb O O O O O O O O Nb O O O Lu Lu O Lu Nb", "tags": "100111011010110110000010100110101110001000001010011100100010110000110111221221111112122221112211212222122111121212221111221121111111212112222121111111111111111111111111", "positions_angstrom": [[6.822, 1.201, 11.574], [8.244, 7.063, 5.023], [1.873, 1.411, 6.842], [2.195, 4.467, 10.513], [0.959, 8.231, 11.713], [2.161, 6.007, 9.997], [1.326, 9.439, 7.111], [7.258, 8.013, 13.345], [10.298, 2.945, 9.356], [7.905, 9.722, 8.318], [5.868, 2.874, 9.856], [9.821, 8.393, 6.301], [1.75, 4.244, 12.055], [3.963, 9.69, 14.868], [4.308, 3.884, 6.231], [1.061, 0.346, 11.226], [3.718, 4.03, 10.345], [9.495, 9.501, 8.648], [7.973, 9.884, 5.108], [5.726, 4.216, 5.508], [7.394, 2.097, 5.375], [3.8, 10.243, 7.336], [10.269, 1.819, 12.992], [7.485, 3.846, 7.424], [7.498, 5.795, 9.361], [7.238, 3.66, 5.812], [0.405, 1.994, 6.591], [1.308, 3.411, 9.656], [4.392, 4.847, 13.396], [1.698, 5.361, 7.578], [4.921, 6.271, 13.834], [2.68, 9.256, 7.959], [2.886, 2.941, 14.36], [1.866, 9.426, 11.15], [9.671, 2.027, 10.506], [7.784, 0.582, 7.438], [1.443, 4.853, 6.048], [3.001, 4.612, 5.537], [4.724, 2.446, 12.38], [8.394, 4.509, 5.033], [8.338, 4.94, 8.282], [3.43, 1.327, 7.232], [1.965, 6.646, 8.517], [0.536, 7.417, 8.574], [7.419, 10.251, 11.318], [4.382, 4.26, 7.835], [9.41, 4.264, 9.297], [0.031, 8.687, 7.704], [7.431, 8.528, 7.28], [2.424, 9.445, 9.592], [3.094, 9.578, 12.254], [6.745, 9.189, 12.344], [0.649, 3.451, 5.955], [0.347, 5.81, 5.244], [7.184, 9.786, 9.764], [4.195, 2.248, 6.144], [9.213, 5.822, 5.559], [9.158, 5.789, 7.186], [4.372, 3.263, 13.724], [9.852, 1.128, 5.711], [0.54, 5.444, 14.337], [10.142, 0.954, 11.598], [8.248, 0.815, 5.884], [3.086, 7.684, 7.898], [8.273, 8.459, 5.864], [10.147, 2.132, 7.987], [3.16, 8.873, 13.71], [4.486, 3.287, 9.146], [3.798, 1.894, 8.704], [6.088, 2.634, 11.466], [6.896, 3.879, 12.02], [8.598, 7.351, 12.73], [9.285, 1.103, 21.701], [5.362, 9.939, 22.402], [1.516, 7.538, 20.099], [4.088, 2.797, 23.6], [5.561, 6.26, 22.089], [3.195, 9.807, 19.706], [9.619, 8.019, 21.137], [4.386, 4.338, 19.468], [0.295, 8.708, 17.294], [3.458, 8.281, 17.512], [9.532, 4.629, 12.227], [2.981, 7.822, 23.346], [0.436, 10.364, 19.781], [1.193, 4.473, 21.906], [5.455, 2.727, 22.059], [7.915, 1.06, 23.238], [0.524, 6.469, 21.889], [3.995, 1.448, 16.498], [7.541, 1.108, 14.984], [6.574, 0.876, 19.263], [2.741, 4.476, 23.209], [3.542, 9.777, 23.794], [9.071, 3.898, 21.479], [7.387, 6.866, 21.088], [0.123, 2.671, 22.166], [9.684, 1.164, 18.752], [6.16, 8.208, 22.891], [7.01, 6.047, 23.587], [3.947, 4.38, 21.564], [6.475, 4.445, 21.682], [5.454, 2.93, 14.89], [8.875, 9.581, 23.2], [1.287, 8.418, 22.436], [9.943, 5.028, 16.129], [6.051, 10.341, 17.268], [2.256, 0.994, 19.704], [1.244, 4.265, 18.828], [8.136, 7.682, 22.761], [5.427, 2.569, 19.949], [9.284, 2.73, 23.719], [2.885, 2.976, 19.283], [1.61, 2.806, 23.772], [1.711, 6.231, 23.65], [1.265, 0.814, 22.231], [7.872, 4.871, 16.126], [6.866, 7.788, 19.42], [8.557, 7.844, 18.275], [2.78, 5.56, 19.154], [10.372, 9.91, 21.638], [4.015, 7.85, 21.688], [9.699, 9.593, 14.61], [8.6, 4.208, 19.538], [6.299, 0.117, 23.977], [3.398, 7.794, 19.506], [5.955, 9.428, 20.164], [0.496, 2.505, 19.995], [9.406, 0.562, 16.866], [10.457, 7.416, 18.841], [9.584, 1.122, 14.937], [0.511, 5.966, 17.585], [8.047, 4.373, 23.085], [7.189, 5.322, 18.751], [6.578, 0.998, 21.673], [5.101, 6.516, 19.906], [6.148, 7.312, 17.584], [6.809, 2.812, 23.568], [9.44, 6.106, 23.097], [3.965, 1.0, 21.724], [4.166, 6.088, 23.608], [8.966, 8.744, 16.284], [2.84, 1.196, 23.37], [8.136, 2.272, 19.523], [1.764, 8.591, 14.508], [5.216, 8.618, 16.206], [9.763, 3.721, 17.97], [8.264, 10.342, 19.234], [7.147, 8.455, 14.922], [6.339, 5.486, 16.953], [6.06, 1.508, 16.081], [6.698, 2.308, 17.518], [6.278, 6.683, 12.998], [10.247, 5.567, 19.952], [1.227, 0.928, 15.315], [3.849, 7.409, 13.516], [1.635, 3.722, 16.888], [9.0, 10.318, 11.721], [1.712, 0.978, 17.804], [0.282, 3.914, 13.234], [9.466, 7.008, 15.585], [4.946, 4.428, 17.502], [5.306, 6.353, 15.414], [2.024, 9.578, 16.47], [0.078, 7.648, 13.554], [10.018, 3.223, 15.026], [7.77, 5.604, 11.417], [2.364, 2.195, 16.08]]}, "structure_after_r2SCAN": {"cell_angstrom": [10.5, 10.5, 29.0], "elements": "O O O Si O O O Si Si Si O O O O Si O O O O O O O O O O Si Si O O O Si Si O Si O O Si O O O Si Si Si O Si O O Si O O O O O O O O Si O Si O O Si Si O Si O Si Si O Si O O O Hf O O Hf O O Hf O O O Hf O O Hf Hf Hf O O Hf Hf O O O Hf Hf O O O O O O O Hf O Hf Hf Hf O O O O O O O Hf O O Hf O O Hf O Hf O O O Hf Hf O Hf O O O O O O O O Hf Hf O O Lu O O O Nb Nb O O O O O O O O Nb O O O Lu Lu O Lu Nb", "tags": "100111011010110110000010100110101110001000001010011100100010110000110111221221111112122221112211212222122111121212221111221121111111212112222121111111111111111111111111", "positions_angstrom": [[6.933, 1.242, 11.564], [8.244, 7.063, 5.023], [1.873, 1.411, 6.842], [2.266, 4.463, 10.46], [1.13, 8.298, 11.676], [2.188, 6.011, 9.99], [1.326, 9.439, 7.111], [7.466, 8.053, 13.267], [10.324, 2.973, 9.335], [7.905, 9.722, 8.318], [5.936, 2.861, 9.793], [9.821, 8.393, 6.301], [1.895, 4.234, 12.016], [4.206, 9.816, 14.747], [4.308, 3.884, 6.231], [1.151, 0.418, 11.178], [3.79, 4.045, 10.306], [9.495, 9.501, 8.648], [7.973, 9.884, 5.108], [5.726, 4.216, 5.508], [7.394, 2.097, 5.375], [3.8, 10.243, 7.336], [10.382, 1.872, 12.918], [7.485, 3.846, 7.424], [7.495, 5.818, 9.327], [7.238, 3.66, 5.812], [0.405, 1.994, 6.591], [1.341, 3.425, 9.622], [4.533, 4.951, 13.3], [1.698, 5.361, 7.578], [5.111, 6.36, 13.733], [2.68, 9.256, 7.959], [3.046, 3.043, 14.263], [1.99, 9.522, 11.12], [9.696, 2.053, 10.476], [7.784, 0.582, 7.438], [1.443, 4.853, 6.048], [3.001, 4.612, 5.537], [4.826, 2.514, 12.294], [8.394, 4.509, 5.033], [8.338, 4.94, 8.282], [3.43, 1.327, 7.232], [1.965, 6.646, 8.517], [0.536, 7.417, 8.574], [7.506, 10.289, 11.291], [4.382, 4.26, 7.835], [9.428, 4.294, 9.299], [0.031, 8.687, 7.704], [7.431, 8.528, 7.28], [2.492, 9.5, 9.568], [3.243, 9.713, 12.178], [6.861, 9.222, 12.323], [0.649, 3.451, 5.955], [0.347, 5.81, 5.244], [7.194, 9.81, 9.761], [4.195, 2.248, 6.144], [9.213, 5.822, 5.559], [9.158, 5.789, 7.186], [4.522, 3.364, 13.626], [9.852, 1.128, 5.711], [0.721, 5.526, 14.23], [10.218, 0.988, 11.542], [8.248, 0.815, 5.884], [3.086, 7.684, 7.898], [8.273, 8.459, 5.864], [10.147, 2.132, 7.987], [3.384, 8.986, 13.613], [4.535, 3.269, 9.121], [3.798, 1.894, 8.704], [6.201, 2.666, 11.398], [7.02, 3.907, 11.947], [8.81, 7.419, 12.65], [9.591, 1.254, 21.555], [5.667, 10.091, 22.256], [1.824, 7.706, 19.954], [4.393, 2.948, 23.453], [5.866, 6.411, 21.943], [3.467, 9.987, 19.501], [9.928, 8.169, 20.996], [4.668, 4.478, 19.318], [0.569, 8.84, 17.172], [3.74, 8.4, 17.379], [9.673, 4.632, 12.178], [3.287, 7.974, 23.2], [0.719, 10.511, 19.652], [1.499, 4.624, 21.76], [5.76, 2.878, 21.913], [8.221, 1.211, 23.091], [0.829, 6.62, 21.743], [4.166, 1.572, 16.416], [7.751, 1.221, 14.877], [6.862, 1.031, 19.119], [3.047, 4.627, 23.062], [3.848, 9.929, 23.648], [9.368, 4.04, 21.34], [7.69, 7.028, 20.943], [0.428, 2.822, 22.02], [9.978, 1.315, 18.615], [6.466, 8.36, 22.745], [7.315, 6.199, 23.44], [4.253, 4.531, 21.417], [6.781, 4.597, 21.536], [5.624, 3.024, 14.773], [9.181, 9.732, 23.053], [1.592, 8.569, 22.29], [10.231, 5.139, 16.042], [6.278, 10.447, 17.136], [2.527, 1.165, 19.566], [1.533, 4.424, 18.7], [8.442, 7.833, 22.614], [5.719, 2.722, 19.809], [9.589, 2.881, 23.572], [3.179, 3.116, 19.116], [1.916, 2.957, 23.625], [2.017, 6.383, 23.504], [1.571, 0.965, 22.084], [8.145, 4.96, 15.973], [7.143, 7.918, 19.27], [8.849, 8.01, 18.183], [3.07, 5.705, 19.035], [10.678, 10.061, 21.491], [4.32, 8.001, 21.541], [9.922, 9.678, 14.511], [8.882, 4.368, 19.409], [6.604, 0.268, 23.831], [3.698, 7.952, 19.371], [6.222, 9.556, 20.025], [0.792, 2.661, 19.88], [9.607, 0.636, 16.768], [10.745, 7.578, 18.726], [9.791, 1.195, 14.849], [0.779, 6.11, 17.482], [8.353, 4.525, 22.938], [7.503, 5.499, 18.596], [6.884, 1.15, 21.526], [5.405, 6.664, 19.751], [6.487, 7.451, 17.404], [7.114, 2.964, 23.421], [9.745, 6.257, 22.95], [4.27, 1.152, 21.577], [4.472, 6.239, 23.462], [9.198, 8.857, 16.206], [3.146, 1.348, 23.224], [8.417, 2.436, 19.367], [2.013, 8.672, 14.442], [5.467, 8.732, 16.072], [10.048, 3.854, 17.867], [8.55, 10.503, 19.129], [7.398, 8.507, 14.838], [6.632, 5.612, 16.791], [6.256, 1.606, 15.951], [6.923, 2.41, 17.376], [6.498, 6.712, 12.926], [10.535, 5.721, 19.835], [1.444, 1.017, 15.205], [4.098, 7.54, 13.374], [1.887, 3.912, 16.752], [9.097, 10.333, 11.661], [1.834, 1.174, 17.695], [0.439, 3.949, 13.18], [9.718, 7.118, 15.533], [5.252, 4.56, 17.376], [5.504, 6.454, 15.309], [2.285, 9.717, 16.365], [0.279, 7.737, 13.518], [10.285, 3.276, 14.995], [7.93, 5.626, 11.355], [2.541, 2.318, 15.983]]}, "run_times": ["melt and quench of 2 cells with the learned potential PET-MAD, 64 runs (168 atoms): 2,389 to 7,216 s each on 4 vCPUs (AMD EPYC, Intel Xeon).", "r²SCAN relaxation, 128 runs (168 atoms): 129 to 948 s each on 16 vCPUs (AMD EPYC, Intel Xeon).", "HSE06 single point, 4 runs (168 atoms): 418 to 875 s each on 16 vCPUs (AMD EPYC, Intel Xeon)."]}